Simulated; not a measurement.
{"formula": "Ba2Nd2Fe4O11", "space_group": "Cmmm", "property": "lattice thermal conductivity", "of": {"temperature_K": 300}, "method": {"name": "harmonic phonons by finite displacements in r²SCAN+U", "program": "Our DFT code for the forces and phonopy 4.13 for the interpolation, with our own scripts for the force constants and sums", "known_error": "In our tests of r²SCAN, 11 of 136 crystals with a measured structure had an imaginary mode, and in 7 crystals whose lowest mode was at 20i to 73i cm⁻¹, VASP's lay within 9 cm⁻¹ of it."}, "notes": ["Wavevectors q are in the reciprocal axes of the conventional cell. After ≡ comes the shortest equivalent one.", "Our tests of these vibrations against measurement had no crystal with a partly filled 4f shell in the core.", "The remaining notes are on the crystal's structure and ground state.", "Nd is calculated as trivalent, with its 4f electrons held in the core, so their moment and levels are left out. Its PAW file is pslibrary's, regenerated with an added f projector that was set by agreement with VASP.", "In our tests on oxides, the gap in r²SCAN with a U missed measured ones by 0.5 eV on average, and was about as often too wide as too narrow.", "r²SCAN+U can choose the wrong magnetic order, or give one to a crystal that really has none."], "structure": {"cell": {"a": 7.988, "b": 15.589, "c": 3.906}, "sites": [["Ba", "4e", 0.25, 0.25, 0], ["Nd", "4g", 0.27, 0, 0], ["Fe", "4j", 0, 0.125, 0.5], ["Fe", "4j", 0, 0.3761, 0.5], ["O", "2c", 0.5, 0, 0.5], ["O", "4i", 0, 0.0922, 0], ["O", "4i", 0, 0.3817, 0], ["O", "4j", 0, 0.2473, 0.5], ["O", "8q", 0.2411, 0.1055, 0.5]], "relaxed_in": "r²SCAN+U (U = 2.5 eV on Fe)", "starting_structure": "a calculated one from the Materials Project"}, "values": {"conductivity_W_per_m_K": null}, "ground_state": {"method": "r²SCAN+U", "program": "our DFT code", "energy_above_hull_meV_per_atom": 2, "magnetic_order_without_4f_moments": "antiferromagnetic"}, "notes_on_the_results": {"notes": ["No conductivity was calculated, since the Boltzmann equation needs every phonon to be real.", "There are imaginary modes at 2 of the 6 wavevectors that were calculated. The lowest calculated mode is 62i cm⁻¹ at q = (1, 0, 1/2) ≡ (0, 1, 1/2). It has 84% of its kinetic energy on O. O moves furthest. So the crystal would distort at 0 K, unless zero-point motion prevents it. Heat can make such a structure stable, which harmonic phonons can't show."]}, "run_times": {"this_property": ["Our DFT code, r²SCAN+U single point, 88 runs (spin-polarised): from 58 s (38 atoms, 48 k-points) to 4.6 min (76 atoms, 24 k-points) on 16 vCPUs, summing to 3.4 h.", "Our DFT code, PBEsol+U single point (38 atoms, 16 k-points, spin-polarised): 35 s on 4 vCPUs (AMD EPYC).", "Our DFT code, PBEsol+U single point (38 atoms, 75 k-points, spin-polarised): 33 s on 16 vCPUs (AMD EPYC).", "Our DFT code, PBEsol+U relaxation (38 atoms, 16 k-points, spin-polarised, 8 steps): 81 s on 16 vCPUs (AMD EPYC).", "Our DFT code, PBEsol+U single point with band energies, 3 runs (38 atoms, 75 k-points, spin-polarised): from 33 s (bands at 15 k-points) to 41 s (bands at 32 k-points) on 16 vCPUs (AMD EPYC), summing to 1.9 min.", "Our DFT code, PBEsol+U DFPT permittivity and Born charges with their ground state (38 atoms, 32 k-points, 240-point k-mesh for the field's response in a reduced basis, spin-polarised): 28 min on 32 vCPUs (Intel Xeon).", "phonopy, phonon spectrum and thermal properties from given force constants (19 atoms): 8 s on 4 vCPUs (AMD EPYC).", "phonopy, phonon density of states from given force constants (19 atoms): 4 s on 4 vCPUs (AMD EPYC).", "Together these used 71 vCPU-hours."]}}